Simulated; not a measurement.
{"formula": "Ni3Al2", "space_group": "P6_3/mmc", "property": "electric field gradients and quadrupole couplings", "method": {"name": "r²SCAN", "program": "our DFT code", "known_error": "In our tests on 74 crystals, 83 quadrupole couplings of various elements lay typically 10% from the measured ones, and within 25% four times in five, though small ones can be far off."}, "notes": ["The gradients are for atoms at rest. Vzz is the tensor's principal value of largest size. A coupling is the size of eQVzz/h, for the isotope's tabulated quadrupole moment Q (Stone, IAEA, INDC(NDS)-0833, 2021). A site's number counts its element's sites in the structure's order.", "The gradient at Ni is less sure than the known error says. In our repeats of gradients over 0.3 × 10²¹ V/m² that passed our other checks, our DFT code's and VASP's sizes differed by over a quarter at 17 of 48 sites of Ni and 12 of 44 of Ir, against 4% of all others."], "caution": "Some of these results are doubtful; see the notes after them.", "values": {"sites": {"Ni": {"Vzz_1e21_V_per_m2": -3.14, "asymmetry": 0.07, "isotope": "61Ni", "quadrupole_coupling_size_MHz": 12.3, "highest_NQR_line_MHz": 6.15}, "Al1": {"Vzz_1e21_V_per_m2": -3.72, "asymmetry": 0.0, "Vzz_axis": "along c", "isotope": "27Al", "quadrupole_coupling_size_MHz": 13.2, "highest_NQR_line_MHz": 3.96}, "Al2": {"Vzz_1e21_V_per_m2": -4.46, "asymmetry": 0.0, "Vzz_axis": "along c", "isotope": "27Al", "quadrupole_coupling_size_MHz": 15.8, "highest_NQR_line_MHz": 4.74}, "Al3": {"Vzz_1e21_V_per_m2": 3.36, "asymmetry": 0.0, "Vzz_axis": "along c", "isotope": "27Al", "quadrupole_coupling_size_MHz": 11.9, "highest_NQR_line_MHz": 3.58}}}, "structure": {"cell": {"a": 4.92, "c": 12.012}, "sites": [["Ni", "12k", 0.1658, 0.3316, 0.0868], ["Al", "2b", 0, 0, 0.25], ["Al", "2c", "1/3", "2/3", 0.25], ["Al", "4f", "1/3", "2/3", 0.5866]], "relaxed_in": "r²SCAN", "starting_structure": "a guess, made by putting other elements into a known structure and scaling its cell"}, "ground_state": {"method": "r²SCAN", "program": "our DFT code", "energy_above_hull_meV_per_atom": 91, "magnetic_order": "none"}, "notes_on_the_results": {"notes": ["By Löwdin's projections, Al1's p orbital along the axis of Vzz holds 0.87 electrons, and the two across it 0.67 each on average; Al2's p orbital along the axis of Vzz holds 0.99 electrons, and the two across it 0.70 each on average; Al3's p orbital along the axis of Vzz holds 0.62 electrons, and the two across it 0.83 each on average. These counts move charge from anions to cations, so they compare only between sites with like neighbours, and to about 0.03 electron. In our tests such counts followed large changes of a gradient, but not always those of about 10%.", "At Ni, a coarser mesh of k-points may change the gradient by up to a quarter, or by 0.04 × 10²¹ V/m² where it is small.", "The remaining notes are on the crystal's structure and ground state.", "Another structure of this formula, one from the Materials Project in space group P4/mmm, lies 31 meV per atom below the crystal."]}, "run_times": {"this_property": ["Our DFT code, r²SCAN single point with electric field gradients (20 atoms, 1,014 k-points): 10 s on 16 vCPUs (AMD EPYC).", "Our DFT code, r²SCAN single point with electric field gradients (20 atoms, 400 k-points): 16 s on 4 vCPUs (AMD EPYC).", "Our DFT code, r²SCAN single point (20 atoms, 400 k-points): 25 s on 4 vCPUs (AMD EPYC).", "Together these used 5.4 vCPU-minutes."]}}